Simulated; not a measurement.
{"formula": "Rb6KO4", "space_group": "P6_3mc", "property": "relaxed structure and formation energy", "method": {"name": "r²SCAN+rVV10", "program": "dft", "known_error": "On compounds with a large volume per atom in our tests, it missed measured formation enthalpies by 0.06 eV per atom and volumes by 1.7% on average. Its competing phases and elements may have used any of our builds. Put on one zero, their energies agreed within 0.13 meV per atom in nine of ten, but about one magnetic run in fifty ended in another state."}, "notes": ["A learned potential took the relaxation's first steps, and DFT finished it. No distortion of lower symmetry was looked for, except any that an order of spins or orbitals brings, so the crystal may be unstable against one.", "The hull is built from a list of measured and predicted phases of these elements, in the same method. Most of those were relaxed by a learned potential and then loosely by DFT, which in a few left the potential's cell as it was.", "The states at the Fermi level are averaged over about 0.1 eV.", "A label such as Rb1 counts that element's sites, in the structure's order.", "The formation energy is relative to bcc Rb, bcc K and O₂ molecules.", "Our list of phases has no other structure of this formula, so none was compared.", "r²SCAN+rVV10 can give a metal moments that are too large, or that the real one lacks, and can choose the wrong order."], "caution": "Some of these results are doubtful; see the notes after them.", "structure": {"cell": {"a": 9.338, "c": 6.84}, "sites": [["Rb", "6c", 0.1405, 0.8595, 0], ["Rb", "6c", 0.4642, 0.5358, 0.3331], ["K", "2b", "1/3", "2/3", 0.7217], ["O", "2b", "1/3", "2/3", 0.0878], ["O", "6c", 0.1822, 0.8178, 0.5918]], "relaxed_in": "r²SCAN+rVV10", "before_relaxation": {"source": "a calculated one from the Alexandria database", "space_group": "P6_3mc", "cell": {"a": 9.606, "c": 7.07}, "sites": [["Rb", "6c", 0.1388, 0.8612, 0], ["Rb", "6c", 0.4605, 0.5395, 0.3476], ["K", "2b", "1/3", "2/3", 0.7418], ["O", "2b", "1/3", "2/3", 0.1017], ["O", "6c", 0.1823, 0.8177, 0.6018]]}}, "values": {"formation_energy_eV_per_atom": -1.109, "energy_above_hull_meV_per_atom": 39, "cohesive_energy_eV_per_atom": 2.68, "band_gap_eV": 0.0, "states_at_fermi_level_per_eV_per_atom": 0.89, "unenhanced_sommerfeld_coefficient_mJ_per_K2_per_mol_of_atoms": 2.1, "density_g_per_cm3": 3.96, "volume_Å3_per_atom": 23.48, "magnetic_order": "ferromagnetic", "kind_of_order_is_decided_in_this_method": false, "net_moment_μB_per_formula_unit": 1.0, "dimensions_of_bonding": 3, "is_polar": true, "nearest_neighbours_Å": {"K–O": 2.5, "Rb–O": 2.7}, "neighbours": {"Rb1": "4 O (2 at 2.75, 1 at 2.87 and 1 at 3.18 Å) [RbO₄, with angles of 87, 104, 107 and 137°]", "Rb2": "5 O (1 at 2.70, 2 at 2.90 and 2 at 3.38 Å) and 2 K at 3.36 and 3.40 Å [1 more O at 3.71 Å]", "K": "4 O (1 at 2.50 and 3 at 2.60 Å) [KO₄ tetrahedron]", "O1": "1 K at 2.50 Å and 6 Rb (3 at 2.70 and 3 at 3.18 Å)", "O2": "1 K at 2.60 Å and 7 Rb (5 at 2.75 to 2.90 and 2 at 3.38 Å)"}, "shortest_distances_of_other_pairs_Å": {"Rb–Rb": 3.4}, "lowest_mixture_of_other_formulas": [{"formula": "Rb2O", "space_group": "Fm-3m", "share_of_atoms": 0.545, "formation_energy_eV_per_atom": -1.123, "structure_is_from": "the Materials Project"}, {"formula": "RbKO", "space_group": "Pnma", "share_of_atoms": 0.273, "formation_energy_eV_per_atom": -1.174, "structure_is_by_analogy": true}, {"formula": "Rb2O2", "space_group": "Immm", "share_of_atoms": 0.182, "formation_energy_eV_per_atom": -1.185, "structure_is_from": "the Materials Project"}], "energy_above_that_mixture_meV_per_atom": 39}, "notes_on_the_results": {"notes": ["The relaxed crystal is itself among the listed phases, one from Alexandria.", "The magnetic order is undecided, since no other order was obtained on this structure.", "A distortion to a lower symmetry strains the crystal by up to 0.8% and shifts atoms by up to 0.09 Å, which is averaged out in the structure that is given.", "Any gap is under 0.05 eV. Its Fermi level lies about 0.2 eV below a gap of about 2.0 eV, with 2 holes between them for every 22 atoms. The crystal's carriers and moments are those of holes in its anions' p bands. A functional without exact exchange spreads such holes too far, and so can a hybrid on the same symmetric structure. A real crystal would probably trap them, on single anions or in bonds between two, and not be a magnetic metal."]}, "run_times": {"relaxation_and_ground_state": ["The learned potential PET-MAD, first guess at the structure, which DFT may not use (22 atoms): 18 s on 4 vCPUs (AMD EPYC).", "r²SCAN+rVV10 single point (22 atoms, 36 k-points, spin-polarised): 1.8 min on 4 vCPUs (Intel Xeon).", "r²SCAN+rVV10 single point, 36 runs: from 15 s (22 atoms, 150 k-points, light settings) to 5.3 min (22 atoms, 150 k-points, spin-polarised, light settings) on 16 vCPUs, summing to 65 min.", "r²SCAN+rVV10 relaxation, 4 runs (spin-polarised): from 45 s (22 atoms, 96 k-points, 5 steps) to 8.3 min (22 atoms, 96 k-points, 11 steps) on 16 vCPUs (Intel Xeon), summing to 15 min.", "r²SCAN+rVV10 single point with band energies, 2 runs (22 atoms, 288 k-points, spin-polarised): 3.1 min (bands at 96 k-points) and 3.5 min (bands at 4 k-points) on 16 vCPUs (AMD EPYC).", "Together these used 23 vCPU-hours."]}}